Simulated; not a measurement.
{"formula": "SrNb5Se8", "space_group": "C2/m", "property": "band gap", "method": {"name": "HSE06, without phonons or spin–orbit coupling", "program": "dft", "known_error": "In our tests HSE06 left no gap in two magnets that are measured to have one of about 1 eV or more."}, "notes": ["The calculation keeps the crystal's symmetry, so it could miss a gap that needs orbitals or charges to order, or atoms to pair.", "Spin–orbit coupling, which is left out, can open a gap in a partly filled 4d or 5d shell.", "An atomic sphere holds only a third to three quarters of a 4d or 5d ion's spin."], "caution": "The crystal's structure or ground state is in some doubt; see the notes after the results.", "structure": {"cell": {"a": 18.331, "b": 3.543, "c": 9.366, "beta": 104.69}, "sites": [["Sr", "2a", 0, 0, 0], ["Nb", "2d", 0, 0.5, 0.5], ["Nb", "4i", 0.1403, 0, 0.486], ["Nb", "4i", 0.2125, 0, 0.8773], ["Se", "4i", 0.0744, 0, 0.689], ["Se", "4i", 0.2603, 0, 0.3408], ["Se", "4i", 0.3544, 0, 0.9988], ["Se", "4i", 0.4223, 0, 0.7045]], "relaxed_in": "r²SCAN", "starting_structure": "a calculated one from the Materials Project"}, "values": {"band_gap_eV": 0.0, "sizes_of_the_largest_moments_within_atomic_spheres_μB": {"Nb": 0.21}}, "ground_state": {"method": "r²SCAN", "program": "dft", "energy_above_hull_meV_per_atom": 110, "band_gap_eV": 0.0, "magnetic_order": "antiferromagnetic", "kind_of_order_is_decided_in_this_method": false}, "notes_on_the_results": {"notes": ["HSE06's result is from a start with a U on the d or f orbitals (but none in the result), which ends 3 meV per atom below the usual start, with no atom moved.", "The remaining notes are on the crystal's structure and ground state.", "The magnetic order is undecided, since the lowest states are too close to rank with confidence. DFT often gives a metal weak moments that the real one lacks, so this one's may not be real."]}, "run_times": {"this_property": ["HSE06 single point with band energies, 2 runs (28 atoms, 20 k-points, bands at 8 k-points, spin-polarised): 16 to 20 min each on 32 vCPUs (AMD EPYC).", "PBEsol+U single point, 7 runs (28 atoms, 12 k-points, spin-polarised): 22 to 44 s each on 4 vCPUs (AMD EPYC), summing to 3.8 min.", "PBEsol+U search for the lowest filling of the orbitals (28 atoms, 12 k-points, spin-polarised, light settings): 71 s on 16 vCPUs (AMD EPYC).", "HSE06 single point (28 atoms, 20 k-points, spin-polarised): 12 min on 32 vCPUs (AMD EPYC).", "Together these used 26 vCPU-hours."]}}